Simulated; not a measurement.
{"formula": "PbTh(AsO4)2", "space_group": "C2/m", "property": "effective masses", "method": {"name": "r²SCAN without spin–orbit coupling or phonons, as the bare bands' conductivity masses, averaged over each edge's carriers at 300 K", "program": "The DFT code and BoltzTraP2 26.3.1", "known_error": "We have no test on the bands of thorium, whose masses depend strongly on the functional."}, "notes": ["A carrier's mass is the harmonic mean over directions.", "The distance to the next band is the least at one k-point, among the states within 0.1 eV of the edge.", "In reality an actinide's 5f bands are much changed by spin–orbit coupling and by correlation, which are left out, so the figures for any edge that is made of them are only a rough guide.", "Coordinates of k are in the reciprocal axes of the conventional cell.", "The remaining notes are on the crystal's structure and ground state.", "The gap in r²SCAN is typically 20 to 30% too narrow, by our tests.", "With spin–orbit coupling a gap in r²SCAN is usually too narrow, so it needn't be nearer the real one than the gap without."], "values": {"electron_mass_mₑ": 1.0, "electron_masses_by_direction_mₑ": {"at 3° from [101]": 0.75, "along b": 0.76, "along [10−1]": 3.2}, "electron_density_of_states_mass_mₑ": 1.2, "effective_density_of_conduction_states_at_300_K_per_cm3": 3.3e+19, "conduction_bottom_at": "zone-boundary point k = (1, 0, 0.5)", "distance_to_the_next_conduction_band_eV": 0.58, "hole_mass_mₑ": 2.4, "hole_masses_by_direction_mₑ": {"at 3° from [101]": 1.3, "along [10−1]": 3.4, "along b": 5.4}, "hole_density_of_states_mass_mₑ": 4.0, "effective_density_of_valence_states_at_300_K_per_cm3": 2e+20, "valence_top_at": "zone-boundary point k = (0.5, 0.5, 0.5)", "distance_to_the_next_valence_band_eV": 0.11}, "structure": {"cell": {"a": 8.473, "b": 5.764, "c": 8.072, "beta": 89.03}, "sites": [["Pb", "2a", 0, 0, 0], ["Th", "2c", 0, 0, 0.5], ["As", "4i", 0.3749, 0, 0.2531], ["O", "4i", 0.2602, 0, 0.4279], ["O", "4i", 0.2888, 0, 0.0712], ["O", "8j", 0.0134, 0.2556, 0.7263]], "relaxed_in": "r²SCAN", "starting_structure": "a calculated one from the Alexandria database"}, "ground_state": {"method": "r²SCAN", "program": "dft", "energy_above_hull_meV_per_atom": 35, "magnetic_order": "none"}, "run_times": {"this_property": ["r²SCAN single point with band energies (12 atoms, 48 k-points, bands at 82 k-points): 20 s on 4 vCPUs (Intel Xeon).", "r²SCAN single point with band energies, 4 runs (12 atoms, 48 k-points): from 15 s (bands at 271 k-points) to 20 s (bands at 320 k-points) on 16 vCPUs (Intel Xeon), summing to 68 s.", "BoltzTraP2, band interpolation and Boltzmann transport (12 atoms, 4 bands, 571 irreducible k-points): 7 s on 4 vCPUs (AMD EPYC).", "Together these used 20 vCPU-minutes."]}}